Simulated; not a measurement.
{"formula": "Co2SnGe", "space_group": "P2_1/c", "property": "Mössbauer parameters", "of": {"nucleus": "119Sn"}, "method": {"name": "r²SCAN", "program": "dft", "known_error": "In our tests its isomer shifts missed 27 measured ones by 0.12 mm/s on average, and its splittings were typically a quarter off, and too large for tin(II)."}, "notes": ["The parameters are for atoms at rest. Velocities are for the γ ray of 23.87 keV. The splitting has the sign of eQVzz, for the excited level's tabulated quadrupole moment Q of −132 mb (Stone, IAEA, INDC(NDS)-0833, 2021).", "The isomer shift is against CaSnO₃ or SnO₂, from the density at the nucleus by a straight line that is fitted to the measured shifts of 27 sites. How well it ranks similar crystals hasn't been tested.", "Spin–orbit coupling is left out, which can move the gradients at and beside Sn. In our tests it moved some heavy elements' by next to nothing, and Bi's in Bi₂Se₃ by over half.", "The remaining notes are on the crystal's structure and ground state.", "r²SCAN puts the magnetic metals Cr, Fe and Co too low in energy beside many of their compounds, so one that has been made can seem unstable, most of all where that element is among its competing phases. r²SCAN puts grey tin, the reference for Sn, about 0.1 eV per atom too far below white tin, the metal (against the real difference in Mehl et al., arXiv:2010.07168). So a metal's formation energy can be about 0.1 eV too high for each Sn atom, as our fit to measured intermetallics also finds, with a wide scatter. That changes its energy above the hull only where elemental Sn is a competing phase."], "values": {"sites": {"Sn": {"isomer_shift_mm_per_s": 1.77, "quadrupole_splitting_mm_per_s": 0.82, "Vzz_1e21_V_per_m2": -9.2, "asymmetry": 0.69, "Vzz_axis": "at 48° to its shortest bond (to Co)"}}}, "structure": {"cell": {"a": 6.924, "b": 6.291, "c": 5.351, "beta": 90.16}, "sites": [["Co", "4e", 0.0904, 0.2119, 0.0047], ["Co", "4e", 0.3279, 0.7242, 0.4915], ["Sn", "4e", 0.3805, 0.0979, 0.278], ["Ge", "4e", 0.1183, 0.5525, 0.2041]], "relaxed_in": "r²SCAN", "starting_structure": "a calculated one from the Alexandria database"}, "ground_state": {"method": "r²SCAN", "program": "dft", "energy_above_hull_meV_per_atom": 98, "magnetic_order": "none"}, "notes_on_the_results": {"notes": ["By Löwdin's projections, Sn's valence shell holds 1.45 s and 2.70 p electrons, of which the p orbital along the axis of Vzz holds 0.96 electrons, and the two across it 0.87 each on average. These counts move charge from anions to cations, so they compare only between sites with like neighbours, and to about 0.03 electron. In our tests an imbalance of under 0.2 electron followed the gradient poorly. In a few test crystals an s electron was worth about +3.6 mm/s of shift, and a p electron −0.4."]}, "run_times": {"this_property": ["r²SCAN single point with electric field gradients, 2 runs (16 atoms): 26 s (420 k-points) and 55 s (800 k-points) on 16 vCPUs (AMD EPYC).", "r²SCAN single point (16 atoms, 420 k-points): 39 s on 16 vCPUs (AMD EPYC).", "Together these used 32 vCPU-minutes."]}}